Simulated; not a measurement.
{"formula": "MnPtSnO6", "space_group": "P4_2nm", "property": "orbital make-up of the electronic states", "method": {"name": "r²SCAN+U (U = 1.7 eV on Mn), with Löwdin's projections of the states", "program": "our DFT code", "known_error": "In our tests on eleven compounds of Cr to Ni, VASP's U, which acts on other orbitals than our DFT code's, gave the d states 1 to 9 points more of the valence edge, in one made the lowest empty state another band's, and moved the d states' centre up by up to 0.4 eV and the anion's p down by up to 0.6 in the five where those were compared, while another choice of orbitals often changes a share by 10 to 60% of itself."}, "notes": ["Our DFT code projects the states on free atoms' orbitals, made orthogonal by Löwdin's method, and our own script averages over energy, so counts and shares are approximate.", "A shell's centre is the mean energy of the middle 80% of its filled states, over all its element's atoms, and its marks are the means around their 10% and 90% points. Its count includes its share of the bonds, so a formally empty shell has one too.", "What a shell has below the lowest energy that is counted, as in the 2s bands of N, O and F, is left out, so its count can be short.", "Energies are from the valence-band top, and states are counted down to −12 eV, or −17 for Sn 5s. A shell may have gaps between its marks, so its centre is a mean and needn't be a level. Weight in a distant band can pull a mark far out, and the centre too.", "The U lowers the filled states of the shell that it acts on and raises the empty ones, so these figures depend on its size.", "The shares of the highest filled and the lowest empty state are means over any states that are degenerate with them. Those within 0.3 eV can differ, since a flatter band nearby can outweigh that state.", "The rest of the states lies in shells that aren't named, such as most elements' outer s, or in no orbital, as between the atoms. Most metals' empty p shells aren't projected on, so their neighbours' counts and shares take in part of that weight.", "These states are calculated without spin–orbit coupling, which would split Pt 5d and Sn 5p.", "The remaining notes are on the crystal's structure and ground state.", "In our tests on oxides, the gap in r²SCAN with a U missed measured ones by 0.5 eV on average, and was about as often too wide as too narrow.", "r²SCAN+U can choose the wrong magnetic order, or give one to a crystal that really has none."], "structure": {"cell": {"a": 4.567, "c": 9.283}, "sites": [["Mn", "2a", 0, 0, 0], ["Pt", "2a", 0, 0, 0.3345], ["Sn", "2a", 0, 0, 0.6676], ["O", "4c", 0.1839, 0.1839, 0.1597], ["O", "4c", 0.1915, 0.1915, 0.8413], ["O", "4c", 0.202, 0.202, 0.4993]], "relaxed_in": "r²SCAN+U (U = 1.7 eV on Mn)", "starting_structure": "a calculated one from the Alexandria database"}, "values": {"filled_shells": {"Mn 3d": {"electrons_per_atom": 4.8, "centre_eV": -4.77, "lower_mark_eV": -6.8, "upper_mark_eV": -2.2}, "Pt 5d": {"electrons_per_atom": 7.6, "centre_eV": -3.89, "lower_mark_eV": -7.1, "upper_mark_eV": -0.5}, "Sn 5s": {"electrons_per_atom": 0.6, "centre_eV": -7.42, "lower_mark_eV": -8.6, "upper_mark_eV": -3.4}, "Sn 5p": {"electrons_per_atom": 0.8, "centre_eV": -5.18, "lower_mark_eV": -7.3, "upper_mark_eV": -2.1}, "O 2p": {"electrons_per_atom": 5.0, "centre_eV": -3.76, "lower_mark_eV": -7.0, "upper_mark_eV": -1.1}}, "shares_within_0.3_eV_of_the_valence_band_top_percent": {"O 2p": 62, "Pt 5d": 34, "Mn 3d": 2, "the rest": 1}, "shares_within_0.3_eV_of_the_conduction_band_bottom_percent": {"Mn 3d": 43, "O 2p": 25, "Pt 5d": 17, "Sn 5s": 2, "Sn 5p": 1, "the rest": 12}, "shares_of_the_highest_filled_state_percent": {"O 2p": 66, "Pt 5d": 32, "Mn 3d": 1, "the rest": 1}, "shares_of_the_lowest_empty_state_percent": {"Mn 3d": 44, "O 2p": 19, "Pt 5d": 18, "Sn 5s": 3, "Sn 5p": 1, "the rest": 15}}, "ground_state": {"method": "r²SCAN+U", "program": "our DFT code", "energy_above_hull_meV_per_atom": 44, "magnetic_order": "antiferromagnetic"}, "run_times": {"this_property": ["Our DFT code, r²SCAN+U single point with density of states (36 atoms, 112 k-points, 432-point k-mesh for the density of states, spin-polarised): 7.2 min on 16 vCPUs (AMD EPYC)."]}}